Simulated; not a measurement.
{"formula": "BiMoO4", "space_group": "Pnc2", "property": "magnetic ground state among collinear orders", "method": {"name": "r²SCAN+U (U = 2.7 eV on Mo)", "program": "dft", "known_error": "On oxides and halides with a U in our tests, it told rightly whether a magnet has a net moment or is an antiferromagnet in 158 of 184, missed measured ordered moments by 0.3 μB on average, and gave an order to 10 of 11 that really have none. Its competing phases and elements may have used one too. Put on one zero, their energies agreed within 0.13 meV per atom in nine of ten, but about one magnetic run in fifty ended in another state."}, "notes": ["The moments are spins alone, and a site's is that within a sphere whose radius is about 0.4 of its atom's shortest bond. That holds only a third to three quarters of a 4d or 5d ion's spin.", "The values with spin–orbit coupling rest on a further run, with no atom moved and the spins started along c. All the others leave it out.", "The gap in r²SCAN+U may be too narrow, but a U on Mo or W can also open a gap in a crystal that is really a metal.", "A U can give moments to a compound with one d electron that really has none, as it does the metal SrVO₃, and VO₂, whose ions really pair."], "caution": "Some of these results are doubtful; see the notes after them.", "values": {"magnetic_order": "antiferromagnetic", "kind_of_order_is_decided_in_this_method": true, "net_moment_μB_per_formula_unit": 0.0, "site_moments_μB": {"Mo": [0.47, -0.47]}, "with_spin_orbit": {"sizes_of_spin_moments_μB": {"Mo": 0.47}}, "without_it_on_the_same_k_points": {"sizes_of_spin_moments_μB": {"Mo": 0.47}}, "list_of_orders": [{"order": "the ground state's order (spins opposed in half of the Mo–Mo pairs at 3.89 Å, none at 5.20 Å and none at 5.57 Å)", "energy_meV_per_magnetic_atom": -2.4}, {"order": "spins opposed in all of the Mo–Mo pairs at 3.89 Å, all at 5.20 Å and none at 5.57 Å", "energy_meV_per_magnetic_atom": -1.0}, {"order": "spins opposed in half of the Mo–Mo pairs at 3.89 Å, none at 5.20 Å and all at 5.57 Å", "energy_meV_per_magnetic_atom": -0.7}, {"order": "parallel spins", "energy_meV_per_magnetic_atom": 0}]}, "structure": {"cell": {"a": 5.202, "b": 5.437, "c": 5.565}, "sites": [["Bi", "2a", 0, 0, 0], ["Mo", "2b", 0.5, 0, 0.442], ["O", "4c", 0.2126, 0.1602, 0.3287], ["O", "4c", 0.3231, 0.7165, 0.1565]], "relaxed_in": "r²SCAN+U (U = 2.7 eV on Mo)", "starting_structure": "a calculated one from the Alexandria database"}, "ground_state": {"method": "r²SCAN+U", "program": "dft", "energy_above_hull_meV_per_atom": 75}, "notes_on_the_results": {"notes": ["By their coarse meshes of k-points, the list's energies can be several meV off.", "Spins are opposed in half of the Mo–Mo pairs at 3.89 Å and in none at 5.20 Å. The spins form (010) layers 2.7 Å apart, two up and two down.", "This is the lowest state found from 11 collinear starts. The list's distances and energies, per Mo, are from rougher runs with fewer k-points, on the structure relaxed from parallel spins. With the two compared states relaxed and with the full k-points, this state lies 3.0 meV per Mo below parallel spins. The list leaves out further states, from +0.3 up.", "In its magnetic order, a distortion strains the crystal by up to 0.2% and shifts atoms by up to 0.01 Å, which is averaged out in the structure that is given.", "The electrons with a U may settle in several states, and this is the lowest that a search found in this cell."]}}